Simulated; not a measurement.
{"formula": "Rb2NpF6", "space_group": "P-31m", "property": "band gap", "method": {"name": "HSE06, without phonons or spin–orbit coupling", "program": "dft", "known_error": "We have no test on such magnets, and in our tests on four magnetic dioxides of actinides HSE06 missed the measured gap by 0.3 eV on average."}, "notes": ["Spin–orbit coupling, which is left out, splits a partly filled f shell, and may change this gap markedly.", "The remaining notes are on the crystal's structure and ground state.", "A partly filled 5f shell has several states in r²SCAN, and a calculation can end in one that is up to 0.1 eV per atom above the lowest, with another gap and another ranking of the magnetic orders.", "The ground state's moments on neptunium are the spins alone, without the orbital moments that spin–orbit coupling brings. The real moments on neptunium, and their order, may be quite different, or they may vanish.", "r²SCAN puts the filled 5f levels of neptunium too high and the empty ones too low, so the real gap may be much wider than r²SCAN's, as it was by 1.5 to 2 eV in our tests of three dioxides.", "r²SCAN can choose the wrong magnetic order, or give one to a crystal that really has none."], "caution": "Some of these results are doubtful; see the notes after them.", "values": {"band_gap_eV": 4.21, "gap_type": "direct", "valence_top_at": "A", "conduction_bottom_at": "A", "least_direct_gap_eV": 4.21, "band_gap_with_spin_orbit_eV": null}, "structure": {"cell": {"a": 6.62, "c": 5.194}, "sites": [["Rb", "2c", "1/3", "2/3", 0], ["Np", "1b", 0, 0, 0.5], ["F", "6k", 0.2727, 0, 0.2662]], "relaxed_in": "r²SCAN", "starting_structure": "a calculated one from the Alexandria database"}, "ground_state": {"method": "r²SCAN", "program": "dft", "energy_above_hull_meV_per_atom": 49, "band_gap_eV": 2.04, "band_gap_with_spin_orbit_eV": 1.95, "magnetic_order": "ferromagnetic", "kind_of_order_is_decided_in_this_method": false}, "notes_on_the_results": {"notes": ["Both edges belong to the majority spin.", "The conduction bands are as low at L, to within 0.01 eV.", "HSE06's state is the lower of two that were found with the d or f orbitals filled differently, by 16 meV per atom.", "HSE06 with spin–orbit coupling isn't set up here for magnets. The change that the coupling makes in r²SCAN would leave a gap of 4.12 eV, but what it does to this partly filled shell there needn't hold in HSE06.", "The remaining notes are on the crystal's structure and ground state.", "The crystal lies 49 meV per atom above another structure of this formula, one built by analogy with a form of Rb₂UF₆, in space group Cmcm.", "The magnetic order is undecided, since the lowest states are too close to rank with confidence."]}, "run_times": {"this_property": ["HSE06 single point with band energies, 2 runs (9 atoms, 32 k-points, bands at 4 k-points, spin-polarised): 2.9 to 3.1 min each on 16 vCPUs (Intel Xeon).", "PBEsol+U single point, 2 runs (9 atoms, 12 k-points, spin-polarised): 6 to 17 s each on 4 vCPUs (Intel Xeon).", "PBEsol+U search for the lowest filling of the orbitals (9 atoms, 12 k-points, spin-polarised, light settings): 75 s on 4 vCPUs (Intel Xeon).", "Together these used 1.7 vCPU-hours."]}}